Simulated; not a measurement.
{"formula": "Cs2Hg3Ge2S8", "space_group": "P-1", "property": "spin–orbit splittings at the band edges", "method": {"name": "r²SCAN with spin–orbit coupling", "program": "dft", "known_error": "In our tests on 11 semiconductors with no atom heavier than tellurium, r²SCAN's split-off energies were typically 5% under the measured ones (in Carrier and Wei, arXiv:cond-mat/0403409), while its gaps are usually too narrow, and its spin splittings have had only one test against measurement (Sakano et al., arXiv:1205.3005)."}, "notes": ["The bands, and so the gap, were made self-consistent with spin–orbit coupling, with no atom moved.", "The crystal has an inversion, which with time reversal keeps every level twofold, so no band's spins are split.", "The remaining notes are on the crystal's structure and ground state.", "The gap in r²SCAN+rVV10 is typically 20 to 30% too narrow, by our tests."], "values": {"r²SCAN_gap_without_the_coupling_eV": 2.31, "r²SCAN_gap_with_the_coupling_eV": 2.32, "valence_top_at": "Γ", "conduction_bottom_at": "Γ", "valence_spin_splitting_meV": 0, "valence_spin_splitting_coefficient_α_eV_Å": 0, "conduction_spin_splitting_meV": 0, "conduction_spin_splitting_coefficient_α_eV_Å": 0}, "structure": {"cell": {"a": 6.601, "b": 7.812, "c": 9.03, "alpha": 107.9, "beta": 91.8, "gamma": 108.33}, "sites": [["Cs", "2i", 0.3938, 0.5414, 0.7546], ["Hg", "1a", 0, 0, 0], ["Hg", "2i", 0.1929, 0.9265, 0.6171], ["Ge", "2i", 0.2335, 0.8355, 0.2357], ["S", "2i", -0.0007, 0.7037, 0.0122], ["S", "2i", 0.1663, 0.647, 0.3815], ["S", "2i", 0.2159, 0.1187, 0.3722], ["S", "2i", 0.4487, 0.1372, 0.8488]], "relaxed_in": "r²SCAN+rVV10", "starting_structure": "a calculated one from the Materials Cloud three-dimensional crystals database, as copied in the data set Massive Atomic Diversity"}, "ground_state": {"method": "r²SCAN+rVV10", "program": "dft", "energy_above_hull_meV_per_atom": 0, "magnetic_order": "none"}, "notes_on_the_results": {"notes": ["Without the coupling, neither edge is a threefold level that lies clear of the other bands, so no split-off energy is given."]}, "run_times": {"this_property": ["r²SCAN single point (15 atoms, 24 k-points): 10 s on 4 vCPUs (AMD EPYC).", "r²SCAN single point (15 atoms, 100 k-points): 13 s on 16 vCPUs (AMD EPYC).", "r²SCAN single point with band energies (15 atoms, 24 k-points, bands at 113 k-points): 16 s on 16 vCPUs (AMD EPYC).", "r²SCAN single point with band energies (15 atoms, 24 k-points, bands at 7 k-points): 12 s on 4 vCPUs (AMD EPYC).", "r²SCAN+SOC single point with band energies (15 atoms, 24 k-points, with a search for the band edges over many further k-points): 21 s on 16 vCPUs (AMD EPYC).", "Together these used 15 vCPU-minutes."]}}